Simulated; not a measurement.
{"formula": "KInPaCl6", "space_group": "P-31c", "property": "orbital make-up of the electronic states", "method": {"name": "r²SCAN+rVV10, with Löwdin's projections of the states", "program": "our DFT code", "known_error": "In our tests on 61 crystals, our DFT code and VASP agreed within 0.05 eV on a centre and 1 point on a share nine times in ten, but another choice of orbitals often changes a share by 10 to 60% of itself, and typically moves a centre by 0.1 eV, or by 0.3 for an early metal's d and 0.7 for a metal's p."}, "notes": ["Our DFT code projects the states on free atoms' orbitals, made orthogonal by Löwdin's method, and our own script averages over energy, so counts and shares are approximate.", "A shell's centre is the mean energy of the middle 80% of its filled states, over all its element's atoms, and its marks are the means around their 10% and 90% points. Its count includes its share of the bonds, so a formally empty shell has one too.", "Energies are from the valence-band top, and states are counted down to −12 eV, or −17 for K 3p, In 5s, In 5p, Pa 6d and Cl 3p. A shell may have gaps between its marks, so its centre is a mean and needn't be a level. Weight in a distant band can pull a mark far out, and the centre too.", "In reality the 5f states of Pa are much changed by spin–orbit coupling and by correlation, which are left out, so their figures are only a rough guide.", "The shares of the highest filled and the lowest empty state are means over any states that are degenerate with them. Those within 0.3 eV can differ, since a flatter band nearby can outweigh that state.", "The rest of the states lies in shells that aren't named, such as most elements' outer s, or in no orbital, as between the atoms. Most metals' empty p shells aren't projected on, so their neighbours' counts and shares take in part of that weight.", "The d shell of Pa is wide enough to take in part of the neighbours' states, so its weight in the filled states can be too high.", "These states are calculated without spin–orbit coupling, which would split In 5p.", "The remaining notes are on the crystal's structure and ground state.", "Few compounds of Pa have been made, so a missing competing phase is likelier than usual.", "A partly filled 5f shell has several states in r²SCAN, and a calculation can end in one that is up to 0.1 eV per atom above the lowest, with another gap and another ranking of the magnetic orders.", "r²SCAN puts the filled 5f levels of protactinium too high and the empty ones too low, so the real gap may be much wider than r²SCAN's, as it was by 1.5 to 2 eV in our tests of three dioxides.", "With spin–orbit coupling a gap in r²SCAN+rVV10 is usually too narrow, so it needn't be nearer the real one than the gap without.", "r²SCAN+rVV10 can choose the wrong magnetic order, or give one to a crystal that really has none."], "caution": "The crystal's structure or ground state is in some doubt; see the notes after the results.", "structure": {"cell": {"a": 7.672, "c": 11.839}, "sites": [["K", "2c", "1/3", "2/3", 0.25], ["In", "2b", 0, 0, 0], ["Pa", "2d", "2/3", "1/3", 0.25], ["Cl", "12i", 0.0451, 0.3827, 0.6241]], "relaxed_in": "r²SCAN+rVV10", "starting_structure": "a calculated one from the Alexandria database"}, "values": {"filled_shells": {"K 3p": {"electrons_per_atom": 6.0, "centre_eV": -14.02, "lower_mark_eV": -14.1, "upper_mark_eV": -14.0}, "In 5s": {"electrons_per_atom": 1.9, "centre_eV": -3.34, "lower_mark_eV": -5.9, "upper_mark_eV": -1.8}, "In 5p": {"electrons_per_atom": 0.7, "centre_eV": null, "lower_mark_eV": null, "upper_mark_eV": -3.9}, "Pa 6d": {"electrons_per_atom": 2.1, "centre_eV": null, "lower_mark_eV": null, "upper_mark_eV": -4.1}, "Pa 5f": {"electrons_per_atom": 1.8, "centre_eV": -1.57, "lower_mark_eV": -4.1, "upper_mark_eV": 0.0}, "Cl 3p": {"electrons_per_atom": 5.4, "centre_eV": -4.1, "lower_mark_eV": -5.2, "upper_mark_eV": -3.3}}, "shares_within_0.3_eV_of_the_valence_band_top_percent": {"Pa 5f": 100}, "shares_within_0.3_eV_of_the_conduction_band_bottom_percent": {"Pa 5f": 85, "Cl 3p": 9, "In 5p": 2, "the rest": 3}, "shares_of_the_highest_filled_state_percent": {"Pa 5f": 100}, "shares_of_the_lowest_empty_state_percent": {"Pa 5f": 85, "Cl 3p": 7, "In 5p": 4, "the rest": 4}, "other_spins_edge_below_the_valence_band_top_eV": 1.52, "other_spins_edge_above_the_conduction_band_bottom_eV": 0.34, "top_and_bottom_have_opposite_spins": false}, "ground_state": {"method": "r²SCAN+rVV10", "program": "our DFT code", "energy_above_hull_meV_per_atom": 32, "magnetic_order": "ferromagnetic", "kind_of_order_is_decided_in_this_method": false}, "notes_on_the_results": {"notes": ["Part of In 5p lies far down, among the s bands, which pull its lower mark down to −16.1 eV, and can pull its centre too, which comes out at −6.54 eV, so neither is given as a value.", "Part of Pa 6d lies far down, among the s bands, which pull its lower mark down to −16.4 eV, and can pull its centre too, which comes out at −6.92 eV, so neither is given as a value.", "The highest energy at which K 3p holds most of the states is −13.98 eV, and the next band begins 7.95 eV above that.", "The remaining notes are on the crystal's structure and ground state.", "The ground state's moments on protactinium are the spins alone, without the orbital moments that spin–orbit coupling brings. The real moments on protactinium, and their order, may be quite different, or they may vanish.", "The magnetic order is undecided, since the lowest states are too close to rank with confidence. The spins lie 7.4 Å or more apart and hardly couple, so they would be paramagnetic at all but the lowest temperatures."]}, "run_times": {"this_property": ["Our DFT code, r²SCAN+rVV10 single point with density of states (18 atoms, 48 k-points, 405-point k-mesh for the density of states, spin-polarised): 97 s on 16 vCPUs (Intel Xeon)."]}}